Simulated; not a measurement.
{"formula": "LaAs5", "space_group": "P2_1/m", "property": "relaxed structure and formation energy", "method": {"name": "r²SCAN", "program": "dft", "known_error": "On compounds other than oxides and halides in our tests, it missed measured formation enthalpies by 0.06 eV per atom and volumes by 1.6% on average. Its competing phases and elements may have used any of our builds. Put on one zero, their energies agreed within 0.13 meV per atom in nine of ten, but about one magnetic run in fifty ended in another state."}, "notes": ["DFT took every step of the relaxation. No distortion of lower symmetry was looked for, except any that an order of spins or orbitals brings, so the crystal may be unstable against one.", "The hull is built from a list of measured and predicted phases of these elements, in the same method. Most of those were relaxed by a learned potential and then loosely by DFT, which in a few left the potential's cell as it was.", "A label such as La1 counts that element's sites, in the structure's order.", "Our list of phases has no other structure of this formula, so none was compared."], "caution": "Some of these results are doubtful; see the notes after them.", "values": {"formation_energy_eV_per_atom": -0.592, "energy_above_hull_meV_per_atom": 27, "cohesive_energy_eV_per_atom": 3.64, "band_gap_eV": 0.21, "gap_is_direct": true, "least_direct_gap_eV": 0.21, "density_g_per_cm3": 5.69, "volume_Å3_per_atom": 24.97, "magnetic_order": "none", "dimensions_of_bonding": 3, "is_polar": false, "nearest_neighbours_Å": {"As–As": 2.42, "La–As": 3.08}, "neighbours": {"La1": "10 As at 3.08 to 3.61 Å [2 more As at 4.02 Å]", "La2": "8 As at 3.12 to 3.29 Å [1 more As at 3.81 Å]", "As1, As2 and As4": "2 As at 2.42 to 2.46 Å (79 to 95° apart) and 2 La at 3.08 to 3.26 Å", "As3": "2 As at 2.42 and 2.45 Å (103° apart) and 3 La (1 at 3.24, 1 at 3.29 and 1 at 3.61 Å)", "As5 and As6": "3 As at 2.42 to 2.46 Å and 1 La at 3.16 to 3.31 Å"}, "lowest_mixture_of_other_formulas": [{"formula": "LaAs2", "space_group": "P2_1/c", "share_of_atoms": 0.5, "formation_energy_eV_per_atom": -1.237, "structure_is_from": "the Materials Project"}, {"formula": "As", "share_of_atoms": 0.5}], "energy_above_that_mixture_meV_per_atom": 27}, "structure": {"cell": {"a": 5.926, "b": 10.431, "c": 10.048, "beta": 105.26}, "sites": [["La", "2e", 0.0907, 0.25, 0.4465], ["La", "2e", 0.1451, 0.25, 0.988], ["As", "2e", 0.5521, 0.25, 0.3516], ["As", "2e", 0.6012, 0.25, 0.8754], ["As", "4f", 0.0693, 0.536, 0.846], ["As", "4f", 0.1383, 0.5447, 0.3824], ["As", "4f", 0.4563, 0.5824, 0.8201], ["As", "4f", 0.4942, 0.5999, 0.3199]], "relaxed_in": "r²SCAN", "before_relaxation": {"source": "a guess, made by putting other elements into another crystal's structure, and relaxing or resizing it with learned potentials", "space_group": "P2_1/m", "cell": {"a": 5.955, "b": 10.366, "c": 9.82, "beta": 106.55}, "sites": [["La", "2e", 0.0898, 0.25, 0.4435], ["La", "2e", 0.1165, 0.25, 0.9569], ["As", "2e", 0.5573, 0.25, 0.3648], ["As", "2e", 0.5806, 0.25, 0.8752], ["As", "4f", 0.0863, 0.5528, 0.8535], ["As", "4f", 0.1161, 0.5557, 0.3666], ["As", "4f", 0.4706, 0.5904, 0.8201], ["As", "4f", 0.4921, 0.598, 0.3209]]}}, "notes_on_the_results": {"notes": ["With a gap as narrow as this crystal's, r²SCAN can put the wrong valley lowest, as it does in Ge.", "Through its 10 As, La1 shares edges with 3 La, and corners with 4 La. Through its 8 As, La2 shares edges with 3 La, and corners with 4 La.", "The crystal's distortion is lost on k-points that miss the zone's boundary, so those of its relaxation were chosen to include that boundary. In our tests on four trihalides with paired chains, that left the semilocal gap about 0.1 eV too wide.", "The formation energy is relative to double hcp La and black As (not its usual form).", "No moments survive from a start with parallel spins.", "The band gap is direct, at Γ.", "In r²SCAN, a gap as narrow as this crystal's is often half the real one, or less."]}, "run_times": {"relaxation_and_ground_state": ["The learned potential PET-MAD, first guess at the structure, which DFT may not use (24 atoms): 12 s on 4 vCPUs (Intel Xeon).", "r²SCAN single point, 8 runs (24 atoms): from 11 s (60 k-points, light settings) to 36 s (60 k-points, spin-polarised, light settings) on 16 vCPUs (Intel Xeon), summing to 2.7 min.", "r²SCAN single point (24 atoms, 24 k-points, light settings): 25 s on 4 vCPUs (Intel Xeon).", "r²SCAN relaxation, 9 runs (24 atoms): from 29 s (48 k-points, 8 steps) to 77 s (48 k-points, 9 steps) on 16 vCPUs, summing to 7.7 min.", "r²SCAN single point with band energies, 2 runs (24 atoms, 45 k-points): 12 s (bands at 5 k-points) and 45 s (bands at 103 k-points) on 16 vCPUs (Intel Xeon).", "Together these used 3.1 vCPU-hours."]}}